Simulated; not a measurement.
{"formula": "Ti6CuAl", "space_group": "P-6m2", "property": "orbital make-up of the electronic states", "method": {"name": "r²SCAN, with Löwdin's projections of the states", "program": "our DFT code", "known_error": "In our tests on 61 crystals, our DFT code and VASP agreed within 0.05 eV on a centre and 1 point on a share nine times in ten, but another choice of orbitals often changes a share by 10 to 60% of itself, and typically moves a centre by 0.1 eV, or by 0.3 for an early metal's d and 0.7 for a metal's p."}, "notes": ["Our DFT code projects the states on free atoms' orbitals, made orthogonal by Löwdin's method, and our own script averages over energy, so counts and shares are approximate.", "A shell's centre is the mean energy of the middle 80% of its filled states, over all its element's atoms, and its marks are the means around their 10% and 90% points. Its count includes its share of the bonds, so a formally empty shell has one too.", "Energies are from the Fermi level, and states are counted down to −12 eV, or −17 for Ti 3d and Al 3p. A shell may have gaps between its marks, so its centre is a mean and needn't be a level. Weight in a distant band can pull a mark far out, and the centre too.", "Densities of states are of both spins, and are converged to about 5%, except beside narrow peaks and in dips. Those at the Fermi level are averaged over about 0.1 eV, so beside a steep edge they take in its tail.", "The rest of the states lies in shells that aren't named, such as most elements' outer s, or in no orbital, as between the atoms. Most metals' empty p shells aren't projected on, so their neighbours' counts and shares take in part of that weight.", "The remaining notes are on the crystal's structure and ground state.", "r²SCAN can give a metal moments that are too large, or that the real one lacks, and can choose the wrong order."], "caution": "The crystal's structure or ground state is in some doubt; see the notes after the results.", "values": {"filled_shells": {"Ti 3d": {"electrons_per_atom": 3.0, "centre_eV": -1.31, "lower_mark_eV": -3.3, "upper_mark_eV": -0.3}, "Cu 3d": {"electrons_per_atom": 9.6, "centre_eV": -3.19, "lower_mark_eV": -3.6, "upper_mark_eV": -2.2}, "Al 3p": {"electrons_per_atom": 2.7, "centre_eV": -2.37, "lower_mark_eV": -4.4, "upper_mark_eV": -0.7}}, "states_at_the_fermi_level_per_eV_per_atom": 0.73, "mean_states_per_eV_per_atom_in_ranges_from_the_fermi_level": {"−1.5 to 0 eV": 1.18, "−0.3 to 0 eV": 0.93, "0 to 0.3 eV": 0.81, "0 to 1.5 eV": 1.16}, "shares_at_the_fermi_level_percent": {"Ti 3d": 87, "Cu 3d": 3, "Al 3p": 3, "the rest": 7}, "states_at_the_fermi_level_per_eV_per_atom_of_its_element": {"Ti 3d": 0.84, "Cu 3d": 0.18, "Al 3p": 0.16}}, "structure": {"cell": {"a": 5.684, "c": 4.628}, "sites": [["Ti", "3j", 0.4948, 0.5052, 0], ["Ti", "3k", 0.8377, 0.1623, 0.5], ["Cu", "1a", 0, 0, 0], ["Al", "1d", "1/3", "2/3", 0.5]], "relaxed_in": "r²SCAN", "starting_structure": "a calculated one from the Alexandria database"}, "ground_state": {"method": "r²SCAN", "program": "our DFT code", "energy_above_hull_meV_per_atom": 66, "magnetic_order": "antiferromagnetic"}, "notes_on_the_results": {"notes": ["Within 1.5 eV of the Fermi level the density of states, per eV and atom and averaged over about 0.1 eV, is highest (1.53) at +0.70 eV. Within 1.5 eV of the Fermi level it is lowest (0.73) at +0.05 eV.", "The remaining notes are on the crystal's structure and ground state.", "In its magnetic order, a distortion shifts atoms by up to 0.01 Å, which is averaged out in the structure that is given."]}, "run_times": {"this_property": ["Our DFT code, r²SCAN single point with density of states (16 atoms, 192 k-points, 1,176-point k-mesh for the density of states, spin-polarised): 5.7 min on 16 vCPUs (AMD EPYC)."]}}